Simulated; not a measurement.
{"formula": "CaNb2O6", "space_group": "Pbcn", "property": "vacancy", "of": {"defect": "Nb vacancy", "charge": 0}, "method": {"name": "r²SCAN supercell, relaxed in a fixed cell", "program": "dft", "known_error": "In 25 pure metals the vacancy's energy was 0.3 eV from the measured one on average and up to 1.1 eV off, and five vacancies other than O's in compounds with a gap were 0.2 to 1.1 eV too low; no alloy or metallic compound was checked, and of magnetic compounds only two oxides, whose O vacancies were 0.3 and 0.9 eV too high."}, "notes": ["It is in a supercell of 144 atoms that repeats every 11.6 Å.", "In the compound the chemical potential of Nb is at most its element's, and wherever it is lower, the vacancy costs less by as much.", "Only the neutral defect was calculated, though in a crystal with a gap a charged one may cost less.", "The remaining notes are on the crystal's structure and ground state.", "In a wide-gap oxide of Ti, V, Nb, Ta, Mo or W, the gap in r²SCAN is typically 0 to 15% below the measured edge of absorption, by our tests."], "values": {"formation_energy_with_its_atom_put_in_its_element_eV": 13.9, "the_same_with_no_atom_moved_eV": 18.88, "element_as": "bcc Nb (space group Im-3m)", "change_of_net_moment_muB": 1.0}, "structure": {"cell": {"a": 15.001, "b": 5.783, "c": 5.218}, "sites": [["Ca", "4c", 0, 0.2224, 0.25], ["Nb", "8d", 0.1651, 0.3137, 0.7008], ["O", "8d", 0.0883, 0.0985, 0.5953], ["O", "8d", 0.0997, 0.4305, 0.9913], ["O", "8d", 0.243, 0.3599, 0.3766]], "relaxed_in": "r²SCAN", "starting_structure": "a measured one from the Crystallography Open Database"}, "ground_state": {"method": "r²SCAN", "program": "dft", "energy_above_hull_meV_per_atom": 0, "magnetic_order": "none"}, "notes_on_the_results": {"notes": ["Relaxing moves the nearest atoms: 5 O by between 1.17 Å inwards and 0.28 Å outwards. That counts only the distance from the site, and the whole move is up to 1.85 Å. The distances that shorten by 0.4 Å or more, to under 3.6 Å, are 1 O–O from 2.83 to 1.28 Å, 1 O–O from 2.96 to 1.44 Å, 1 Nb–O from 3.96 to 3.35 Å, 1 Nb–O from 5.24 to 3.50 Å, 1 Nb–O from 4.09 to 3.57 Å, 1 O–O from 2.94 to 2.25 Å and 5 more, which may include new bonds.", "The crystal's gap in r²SCAN is 4.23 eV, and the vacancy leaves 3.0 electrons in it, about 0.4 eV above the valence band, and 1.0 empty states in it, about 2.4 eV above the valence band. Further filled levels lie up to about 0.2 eV above the valence band.", "A learned potential (PET-OMat) gave DFT its first guess. It also pushed the atoms around this vacancy to look for other minima, and found four low ones. One of those led DFT to the form that counts. Such a search can miss a still lower one. From the undistorted crystal, DFT reached the same energy. Six further starting structures for DFT had a new bond or two between the vacancy's anions. Those gave no clearly lower form. Also relaxed: the same site from its first guess, 0.23 eV higher (its largest move is O's 1.70 Å, its shortest new contact is O–O at 1.27 Å and its highest filled level lies about 0.3 eV above the valence band); the same site from another pushed guess, 0.35 eV higher (its largest move is O's 1.66 Å, its shortest new contact is O–O at 1.29 Å and its highest filled level lies about 0.4 eV above the valence band); the same site from another pushed guess, 0.54 eV higher (its largest move is O's 1.77 Å, its shortest new contact is O–O at 1.25 Å and its highest filled level lies about 0.3 eV above the valence band); the same site from a starting structure with bonded anions, 1.46 eV higher; the same site from a starting structure with bonded anions, 1.58 eV higher."]}, "run_times": {"this_property": ["Choice of a supercell: 1 s on 16 vCPUs (Intel Xeon).", "The learned potential PET-OMat, relaxations of a supercell with a vacancy (143 atoms, 1 defect position): 4.7 min on 16 vCPUs (Intel Xeon).", "r²SCAN relaxation in a fixed cell, 25 runs (4 k-points): from 67 s (144 atoms, 6 steps) to 7.7 min (143 atoms, 15 steps) on 16 vCPUs (AMD EPYC), summing to 73 min.", "r²SCAN single point, 26 runs (143 atoms, spin-polarised): from 65 s (4 k-points) to 5.4 min (16 k-points) on 16 vCPUs (AMD EPYC), summing to 41 min.", "r²SCAN single point, 2 runs (36 atoms): 22 s (16 k-points) and 33 s (64 k-points) on 4 vCPUs.", "Together these used 32 vCPU-hours.", "Its runs, timed or not, include those on the perfect crystal, but not any shared ones behind its element's energy."]}}